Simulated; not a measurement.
{"material": "amorphous SiO₂/largely crystalline HfO₂ with an oxide layer of Y, at 10.9×10¹⁴ cations/cm²", "family": "thinner and thicker dipole layers between amorphous silica and largely crystalline hafnia", "design": {"dopant": "Y", "codopant": null, "share": 50, "cations": 12}, "added_cations_1e14_per_cm2": {"Y": 10.88}, "method": "Learned potentials made this structure. NEP89 quenched the two films, and PET-MAD relaxed them, and then, with every mass set to 25 u, melted the middle of the stack at 5000 K, held it at 3200 K for 4.5 ps, cooled it to 1400 K in 9 ps and then to 100 K, and relaxed it. r²SCAN at 500 eV (PAW, Γ point, dipole correction) then relaxed it for up to 12 steps, towards 0.12 eV/Å. Atoms tagged 0 stayed where the potentials put them, and those tagged 2 moved as one body. The undoped stacks' and crystalline oxides' values were calculated beforehand in the DFT code, with the same PAW files. A threshold shift is the vacuum step of a blank, which is the same stack with a layer of HfO₂, less this stack's. The blank's layer has as many cations as this one. What HSE06 adds to the blank is taken from a blank with eight. No cell was tested for whether bonds still join the silica to the hafnia.", "check_against_measurements": "At this dose the method failed its check. With La, Al and Y, mean shifts from the blank were 0.37 V off, where predicting no shift gives 0.29, though the three came out in the measured order. From the stack with no layer, which wasn't the check's zero, they were 0.20 V off. The measured values were interpolated or scaled from other doses, and the other elements and quantities are unchecked at this one. Measured with Y alone, in other stacks: −0.14 V for 0.1 nm of its oxide, and −0.22 V for 0.7 nm (Zheng et al., IEEE Transactions on Electron Devices, 2022).", "limits": "There is no silicon channel, gate metal or fixed charge, and the layer was put at the interface by hand. The potentials have no explicit long-range electrostatics. PET-MAD's energies favour large dipoles more than r²SCAN's do, so it probably exaggerates differences between layers. The slab's free faces can set its gap. The melt's height is fixed by an assumed volume for each oxide, which the added thickness mostly repeats.", "note": "This is one small glass. Its step scatters from glass to glass by 0.6 to 1.2 V, depending on the layer, so only the mean of many is a prediction. A state's shares are as the DFT code divides it among the atoms, and another division would give other shares.", "zero_of_the_shifts": "The blank only adds HfO₂ to HfO₂, which should shift nothing, yet its vacuum step lies 0.41 ± 0.05 V from that of the stack with no layer, for an unknown cause. So the zero of these shifts is unsure by about that much, and those from the blank were mostly more negative than the measured ones.", "threshold_shift_of_all_cells_V": {"mean": -0.667, "standard_error": 0.079, "cells": 128, "mean_from_the_stack_with_no_layer": -0.257}, "r2SCAN": {"vacuum_step_hafnia_less_silica_eV": -1.157, "slab_gap_eV": 4.089, "highest_filled_state_shares": {"O": 0.95, "Si": 0.0, "Hf": 0.05, "Y": 0.0}, "lowest_empty_state_shares": {"O": 0.38, "Si": 0.0, "Hf": 0.6, "Y": 0.01}, "threshold_shift_V": -0.674, "largest_force_left_eV_per_angstrom": 0.093, "dopants": {"Y": {"effective_coordination_number": 5.25, "oxygen_bond_angstrom": 2.274, "share_of_its_oxygens_on_Si": 0.63, "share_of_its_oxygens_on_Hf": 0.32}}, "Si_O_Si_bridges": 39, "oxygens_on_one_Si": 19, "O_O_bonds": 0}, "structure_from_the_learned_potentials": {"cell_angstrom": [10.5, 10.5, 31.0], "elements": "O Si O Si O O O Si Si Si Si O O O O O O O Si O O O O O O O O Si Si O O O Si Si Si Si O O O O O Si O Si Si O O Si O O O Si Si Si O O Si O O O O O O O O O O Si Si O O Si O O O Hf Hf O O O O Hf Hf O O Hf O O O Hf Hf O Hf O O O O O O Hf Hf Hf O Hf Hf O O O O O O O O O Hf Hf Hf O O O O Hf Hf O O O Hf O O Hf O Hf Hf O Hf O O O O Hf O O O O Y O O O Y Y O O O Y O Y O Y O O Y Y Y O O O O O O Y Y Y O O", "tags": "000111001000100001110011001000101100001100001110000111111100111110111110122111221122221221111121112222111211111111122221222222111121212122122222111111111111111111111111111111", "positions_angstrom": [[5.39, 8.342, 5.996], [2.246, 3.444, 6.08], [2.34, 6.485, 8.065], [3.489, 9.141, 10.922], [8.853, 5.476, 10.696], [6.312, 7.327, 13.355], [1.194, 2.421, 5.363], [0.856, 8.887, 6.579], [7.485, 5.707, 9.789], [4.861, 2.137, 6.695], [2.404, 6.354, 6.435], [0.125, 1.775, 7.688], [9.775, 9.552, 10.596], [1.341, 10.381, 6.141], [5.27, 7.155, 8.312], [6.27, 3.005, 6.707], [5.158, 4.375, 8.555], [3.726, 2.928, 10.54], [2.803, 1.635, 10.895], [4.942, 8.151, 18.302], [3.773, 2.955, 5.788], [7.704, 4.504, 8.591], [8.479, 1.25, 10.518], [3.554, 4.603, 16.035], [3.962, 6.274, 6.067], [1.108, 8.76, 8.176], [2.39, 8.174, 10.289], [6.443, 4.4, 7.56], [5.823, 9.786, 6.61], [7.312, 9.922, 6.021], [7.11, 9.544, 10.205], [1.628, 7.661, 5.84], [7.289, 3.182, 16.897], [7.219, 1.932, 11.344], [0.986, 2.712, 8.668], [5.941, 8.342, 9.168], [6.418, 5.698, 6.568], [5.719, 9.681, 8.239], [3.426, 0.197, 10.451], [10.012, 0.301, 13.003], [4.353, 1.982, 8.246], [0.433, 1.247, 6.184], [5.031, 0.62, 6.137], [8.786, 10.09, 6.574], [9.802, 9.369, 12.242], [4.936, 8.486, 10.474], [4.084, 7.449, 15.039], [1.553, 7.498, 9.078], [9.752, 8.802, 6.311], [9.444, 0.815, 5.722], [1.853, 4.984, 5.745], [5.032, 4.128, 15.499], [10.44, 5.102, 10.454], [5.576, 7.024, 14.764], [0.341, 8.313, 12.847], [2.355, 1.673, 12.437], [2.512, 3.588, 16.888], [6.221, 2.494, 10.2], [0.121, 3.906, 9.315], [8.699, 10.322, 8.189], [7.339, 7.285, 9.366], [6.367, 5.374, 10.89], [0.955, 4.098, 16.994], [0.528, 6.503, 9.846], [1.431, 1.844, 9.996], [2.088, 3.343, 7.679], [5.674, 5.337, 14.618], [8.517, 10.243, 9.802], [4.89, 2.998, 9.417], [7.914, 2.978, 12.397], [2.6, 2.15, 16.241], [5.295, 6.881, 6.71], [5.957, 7.496, 21.774], [7.779, 0.498, 25.633], [7.451, 9.248, 23.82], [4.995, 5.697, 21.478], [7.123, 3.846, 20.249], [0.641, 7.501, 21.884], [10.22, 0.503, 25.582], [4.922, 9.254, 23.624], [9.705, 5.963, 17.275], [1.284, 0.799, 18.94], [1.089, 3.998, 24.109], [2.528, 3.997, 25.635], [4.97, 7.502, 25.582], [8.925, 5.748, 25.209], [10.326, 0.949, 17.56], [7.779, 3.998, 25.637], [2.202, 2.248, 23.821], [10.291, 2.154, 21.45], [6.458, 9.315, 20.887], [6.943, 1.602, 17.006], [10.07, 4.504, 18.566], [6.257, 0.494, 21.962], [2.529, 0.497, 25.635], [8.902, 5.113, 20.293], [8.487, 8.969, 21.126], [0.824, 0.54, 22.1], [7.451, 2.249, 23.821], [3.674, 5.747, 25.21], [3.674, 9.246, 25.208], [6.339, 3.999, 24.11], [10.364, 8.657, 16.043], [10.36, 5.741, 21.483], [10.377, 9.355, 21.399], [2.201, 9.248, 23.82], [2.843, 10.439, 17.985], [4.433, 10.05, 20.458], [5.93, 5.374, 19.657], [0.862, 3.996, 21.924], [5.333, 0.014, 15.01], [3.953, 3.713, 21.498], [6.434, 4.256, 22.017], [2.425, 7.345, 17.988], [2.432, 3.946, 20.263], [1.088, 0.498, 24.109], [8.925, 2.248, 25.21], [10.22, 4.003, 25.579], [10.174, 2.255, 23.625], [7.006, 9.903, 18.982], [7.78, 7.498, 25.634], [1.089, 7.498, 24.107], [8.924, 9.248, 25.209], [2.529, 7.496, 25.633], [10.173, 9.257, 23.623], [10.173, 5.757, 23.623], [4.622, 1.632, 21.205], [8.314, 8.88, 12.718], [8.464, 2.401, 20.847], [0.77, 7.164, 16.882], [2.201, 5.747, 23.82], [3.268, 8.97, 19.122], [6.339, 7.498, 24.109], [0.886, 5.463, 19.753], [6.338, 0.497, 24.108], [1.955, 10.097, 14.85], [7.452, 5.747, 23.823], [10.22, 7.503, 25.579], [8.822, 5.919, 14.088], [3.674, 2.247, 25.211], [4.924, 2.254, 23.626], [4.969, 4.002, 25.581], [4.97, 0.5, 25.581], [4.923, 5.757, 23.625], [3.452, 1.069, 14.497], [6.46, 0.898, 12.366], [3.432, 5.954, 20.273], [10.016, 0.536, 20.125], [7.041, 1.37, 14.545], [8.613, 8.006, 14.731], [8.128, 3.402, 15.55], [5.92, 4.122, 16.91], [1.352, 9.392, 19.863], [4.332, 6.032, 18.178], [2.729, 1.829, 20.25], [0.073, 2.293, 12.257], [5.136, 2.779, 14.672], [6.201, 9.204, 12.231], [8.183, 3.489, 18.268], [6.629, 7.61, 15.891], [8.342, 1.056, 18.824], [10.494, 0.425, 15.383], [2.19, 8.156, 13.998], [8.144, 10.186, 15.418], [0.427, 4.47, 11.85], [5.872, 2.315, 19.88], [3.652, 9.105, 12.522], [1.211, 6.36, 15.191], [3.125, 3.94, 18.37], [7.312, 5.158, 12.771], [10.208, 4.578, 14.998], [6.127, 9.564, 16.875], [0.113, 2.556, 14.362], [0.536, 2.865, 19.563]]}, "structure_after_r2SCAN": {"cell_angstrom": [10.5, 10.5, 31.0], "elements": "O Si O Si O O O Si Si Si Si O O O O O O O Si O O O O O O O O Si Si O O O Si Si Si Si O O O O O Si O Si Si O O Si O O O Si Si Si O O Si O O O O O O O O O O Si Si O O Si O O O Hf Hf O O O O Hf Hf O O Hf O O O Hf Hf O Hf O O O O O O Hf Hf Hf O Hf Hf O O O O O O O O O Hf Hf Hf O O O O Hf Hf O O O Hf O O Hf O Hf Hf O Hf O O O O Hf O O O O Y O O O Y Y O O O Y O Y O Y O O Y Y Y O O O O O O Y Y Y O O", "tags": "000111001000100001110011001000101100001100001110000111111100111110111110122111221122221221111121112222111211111111122221222222111121212122122222111111111111111111111111111111", "positions_angstrom": [[5.39, 8.342, 5.996], [2.246, 3.444, 6.08], [2.34, 6.485, 8.065], [3.508, 9.171, 10.855], [8.86, 5.494, 10.663], [6.265, 7.244, 13.135], [1.194, 2.421, 5.363], [0.856, 8.887, 6.579], [7.487, 5.709, 9.766], [4.861, 2.137, 6.695], [2.404, 6.354, 6.435], [0.125, 1.775, 7.688], [9.746, 9.404, 10.542], [1.341, 10.381, 6.141], [5.27, 7.155, 8.312], [6.27, 3.005, 6.707], [5.158, 4.375, 8.555], [3.797, 2.918, 10.551], [2.852, 1.626, 10.842], [5.085, 8.045, 18.108], [3.773, 2.955, 5.788], [7.704, 4.504, 8.591], [8.566, 1.182, 10.436], [3.496, 4.436, 15.559], [3.962, 6.274, 6.067], [1.108, 8.76, 8.176], [2.379, 8.197, 10.288], [6.443, 4.4, 7.56], [5.823, 9.786, 6.61], [7.312, 9.922, 6.021], [7.091, 9.516, 10.194], [1.628, 7.661, 5.84], [7.246, 3.152, 16.522], [7.295, 1.912, 11.192], [0.986, 2.712, 8.668], [5.941, 8.342, 9.168], [6.418, 5.698, 6.568], [5.719, 9.681, 8.239], [3.461, 0.206, 10.334], [10.017, 0.245, 12.854], [4.353, 1.982, 8.246], [0.433, 1.247, 6.184], [5.031, 0.62, 6.137], [8.786, 10.09, 6.574], [9.76, 9.282, 12.184], [4.928, 8.467, 10.464], [4.137, 7.38, 14.942], [1.553, 7.498, 9.078], [9.752, 8.802, 6.311], [9.444, 0.815, 5.722], [1.853, 4.984, 5.745], [5.007, 3.992, 15.151], [10.435, 5.104, 10.466], [5.603, 6.928, 14.56], [0.275, 8.235, 12.843], [2.383, 1.61, 12.367], [2.52, 3.465, 16.506], [6.306, 2.471, 10.052], [0.121, 3.906, 9.315], [8.699, 10.322, 8.189], [7.344, 7.28, 9.34], [6.365, 5.316, 10.832], [0.976, 4.003, 16.586], [0.569, 6.487, 9.88], [1.465, 1.853, 9.973], [2.088, 3.343, 7.679], [5.643, 5.249, 14.346], [8.512, 10.155, 9.776], [4.925, 2.992, 9.393], [8.065, 2.939, 12.2], [2.623, 1.988, 15.951], [5.295, 6.881, 6.71], [6.029, 7.386, 21.368], [7.835, 0.397, 25.192], [7.507, 9.147, 23.378], [5.058, 5.594, 21.052], [7.178, 3.738, 19.831], [0.726, 7.403, 21.46], [10.276, 0.402, 25.141], [4.978, 9.153, 23.182], [9.723, 5.868, 16.898], [1.418, 0.697, 18.577], [1.144, 3.897, 23.667], [2.584, 3.896, 25.194], [5.025, 7.402, 25.14], [8.981, 5.647, 24.767], [10.451, 0.948, 17.219], [7.835, 3.897, 25.196], [2.258, 2.147, 23.38], [10.345, 2.059, 21.01], [6.52, 9.202, 20.461], [6.907, 1.573, 16.631], [10.096, 4.379, 18.15], [6.356, 0.396, 21.528], [2.585, 0.396, 25.193], [8.948, 4.999, 19.89], [8.556, 8.824, 20.689], [0.894, 0.449, 21.66], [7.507, 2.148, 23.38], [3.729, 5.646, 24.768], [3.73, 9.145, 24.767], [6.394, 3.898, 23.669], [10.534, 8.563, 15.907], [10.414, 5.663, 21.039], [10.433, 9.252, 20.98], [2.257, 9.147, 23.379], [2.973, 10.29, 17.644], [4.488, 9.977, 20.112], [5.991, 5.274, 19.247], [0.92, 3.918, 21.486], [5.536, -0.212, 14.556], [4.01, 3.628, 21.084], [6.496, 4.136, 21.594], [2.579, 7.244, 17.64], [2.493, 3.878, 19.853], [1.144, 0.397, 23.668], [8.981, 2.148, 24.769], [10.276, 3.902, 25.138], [10.23, 2.154, 23.183], [7.086, 9.851, 18.598], [7.836, 7.397, 25.193], [1.145, 7.397, 23.665], [8.98, 9.147, 24.768], [2.585, 7.396, 25.192], [10.229, 9.156, 23.182], [10.228, 5.656, 23.182], [4.7, 1.542, 20.798], [8.274, 8.899, 12.73], [8.536, 2.288, 20.36], [0.865, 7.01, 16.672], [2.257, 5.646, 23.379], [3.35, 8.836, 18.817], [6.394, 7.397, 23.668], [0.914, 5.409, 19.289], [6.394, 0.396, 23.667], [2.066, 10.001, 14.661], [7.507, 5.646, 23.381], [10.276, 7.402, 25.138], [8.848, 5.91, 13.87], [3.73, 2.146, 24.769], [4.98, 2.153, 23.185], [5.025, 3.901, 25.14], [5.026, 0.399, 25.14], [4.978, 5.656, 23.184], [3.595, 0.89, 14.211], [6.502, 0.925, 12.201], [3.482, 5.866, 19.877], [10.09, 0.425, 19.704], [7.245, 1.266, 14.324], [8.73, 7.914, 14.673], [8.016, 3.397, 15.139], [5.853, 4.054, 16.59], [1.423, 9.267, 19.474], [4.447, 5.958, 17.776], [2.803, 1.754, 19.829], [0.002, 2.207, 12.047], [5.205, 2.632, 14.364], [6.143, 9.234, 12.286], [8.204, 3.419, 17.842], [6.685, 7.449, 15.687], [8.456, 0.96, 18.344], [10.649, 0.369, 15.139], [2.228, 8.074, 13.849], [8.249, 10.084, 15.41], [0.383, 4.461, 11.886], [5.914, 2.23, 19.459], [3.656, 9.211, 12.46], [1.298, 6.295, 14.935], [3.165, 3.882, 17.954], [7.306, 5.051, 12.7], [10.357, 4.58, 14.532], [6.183, 9.452, 16.596], [0.057, 2.464, 14.134], [0.615, 2.784, 19.157]]}, "run_times": ["melt and quench of 2 cells with the learned potential PET-MAD, 64 runs (174 atoms): 2,222 to 5,512 s each on 4 vCPUs (AMD EPYC, Intel Xeon).", "r²SCAN relaxation, 128 runs (174 atoms): 111 to 937 s each on 16 vCPUs (AMD EPYC, Intel Xeon).", "HSE06 single point, 4 runs (174 atoms): 446 to 554 s each on 16 vCPUs (AMD EPYC)."]}